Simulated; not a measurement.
{"film": "amorphous In–Ga–Zn oxide (In:Ga:Zn = 3:1:1)", "defect": "an oxygen vacancy", "method": "Plane-wave PAW DFT in VASP 6.6.1, with the potentials In_d, Ga_d_GW, Zn, O and H, at 450 eV, in a periodic amorphous cell of about 72 metal atoms, made self-consistent at the one k-point (¼, ¼, ¼). Each run begins with a rough one in PBEsol, which in a charged cell gives a BRMIX warning, as it starts from neutral atoms. Every run is a single point at a structure that r²SCAN relaxed in our DFT code, in a cell that a learned potential had quenched. A defect's structure is a minimum from a search about one site. It needn't be the lowest there, nor its charge the stable one. The cell has one defect for about 100 O, and a uniform background cancels any charge. Its O are matched to the perfect film's by the least movement, which also names any vacant site, and a distance from the defect is from the nearest of that site and its H. The O K edge is the absorption of X-rays by one O's 1s electron, in the dipole approximation, as the mean of three polarisations. The cell is made self-consistent, without spin, with a whole 1s electron or half of one taken from that O and from the cell, in the meta-GGA r²SCAN or LAK. With that density held, the empty levels are found at four special k-points. A line's energy is its level, plus the cost in total energy of the whole hole in the same functional, plus one constant for each method, which puts crystalline ZnO's highest peak at 537.6 eV, the median of seven published spectra, which span 1.1 eV. Lines are Gaussians, 1 eV wide at half height, and there are no vibrations or excitations of a second electron. Everything is for 528 to 548 eV. The edge is where the cross-section first reaches 0.25 Mb, the mean energy is weighted by it, and a peak is a maximum that stands out by 3% of the highest. An initial-state shift is the depth of r²SCAN's 1s level with no hole, less the mean in the perfect cell. For that, the levels of the half of the atoms that lie furthest from the defect are aligned with the perfect cell's. The O is the hydroxyl's, or at a vacancy the one within 4 Å whose level the vacancy changes most, up or down. It's compared with the O at the same site of the perfect film. A film's spectrum would be the mean over all its O. In, Ga and Zn count as bonded to O within 2.65, 2.35 and 2.5 Å, and to H within 2.45, 2.2 and 2.25, and H to O within 1.3.", "film's_making": "The film is modelled by 8 cubic, periodic and stoichiometric cells of 168 atoms, with no surface and no hydrogen of their own. A learned potential cooled each from a melt, at 10 K/ps from 1,900 to 700 K, at no pressure. r²SCAN relaxed the cells to zero pressure, though a cube keeps a shear stress of about 1 GPa, and aged them: it put a vacancy (neutral, and +2) or a proton at each O, or a hydride beside each metal atom, relaxed, undid that and relaxed again, and kept any form that was over 0.04 eV lower with no O–O or metal–metal bond. A wider search can still find lower ones. A sputtered or ALD film isn't made so, and its structure may differ.", "known_errors": "At three sites in r²SCAN with a whole hole, a 3×3×3 mesh in place of the four k-points changed the cross-section by 1% on average, and moved the edge and peaks by at most 0.1 eV, though a faint peak can come or go. No larger cell was tried, and no second code has repeated a spectrum.", "lab_check": "Six measured peaks of crystalline β-Ga₂O₃, In₂O₃ and Mg(OH)₂ were compared with our nearest ones. On the scale that we had fixed beforehand, from the highest peaks of ZnO and MgO, r²SCAN's with a whole hole were 1.0 eV off on average, or 30% of the peaks' spacing, which misses our bar of 15%. That matched different peaks of MgO, so after seeing the spectra we set the scale here on ZnO alone. On it the miss is 0.5 eV (15%) with a whole hole in either functional, which is no fresh test. Half a hole does as well on the oxides, but gives no separate first peak in the hydroxide. The heights weren't checked, and we found no measured spectrum of a film like these or of a defect.", "series": "O K edges: oxygen vacancies in amorphous In–Ga–Zn oxide (In:Ga:Zn = 3:1:1)", "cell": {"name": "cell 3, site 71", "atoms_with_no_defect": "In42 Ga14 Zn14 O98", "side_Å": 13.0, "film's_density_g/cm³": 6.27}, "charge": "0", "metals_about_the_vacant_site_in_the_perfect_film": "In2GaZn", "atoms_within_4_Å_of_the_defect_or_described_below,_by_their_numbers_in_this_cell,_xyz_in_Å": "the vacant site: 0.00 0.00 0.00; In 30: 1.35 0.21 0.46; Ga 48: -0.40 0.22 -1.63; Zn 60: -1.08 -2.15 0.52; In 23: -1.21 1.37 1.74; O 143: -1.88 -0.67 1.59; O 96: 0.78 1.03 2.36; O 108: -2.20 0.70 -1.48; O 150: -0.83 2.77 0.20; O 158: -0.53 -1.47 -2.51; O 164: 2.07 -1.59 1.50; O 112: 2.27 2.11 -0.07; O 165: 0.36 -3.09 -0.25; O 102: 2.93 -0.58 -1.08; O 87: 0.60 1.17 -2.93; In 7: -3.64 -0.26 -0.11; O 81: -2.90 -2.26 -0.35; In 32: 0.81 3.51 -0.86; In 5: 2.59 -2.65 -0.28; O 127: -3.40 1.64 0.86", "O": "atom 143", "is": "the most changed O within 4 Å", "neighbours_(and_how_many_O_each_metal_has)": "Ga at 1.92 Å (4 O), Zn at 1.99 Å (4 O), In at 2.15 Å (5 O), In at 2.48 Å (6 O)", "from_the_defect_Å": 2.55, "in_the_perfect_film": "Ga at 1.87 Å (4 O), Zn at 1.99 Å (4 O), In at 2.14 Å (6 O), In at 2.54 Å (6 O)", "moved_from_there_Å": 0.19, "initial-state_shift_in_r²SCAN_eV": 0.33, "of_which_the_change_from_the_perfect_film_eV": 0.56, "absorption_in_the_perfect_film": {"cross-section_in_Mb_at_every_0.5_eV_from_528_eV": {"r²SCAN, whole hole": "0.00 0.00 0.00 0.00 0.00 0.01 0.03 0.09 0.19 0.41 0.70 0.96 1.08 0.96 0.70 0.58 0.69 0.81 0.82 0.81 0.80 0.85 0.79 0.65 0.53 0.45 0.38 0.40 0.50 0.53 0.46 0.41 0.37 0.34 0.31 0.30 0.30 0.31 0.33 0.38 0.43", "r²SCAN, half a hole": "0.00 0.00 0.00 0.00 0.01 0.03 0.07 0.13 0.25 0.41 0.64 0.89 1.04 0.97 0.73 0.63 0.75 0.90 0.95 0.91 0.95 1.05 1.02 0.89 0.71 0.56 0.50 0.53 0.60 0.62 0.61 0.54 0.47 0.41 0.38 0.36 0.36 0.36 0.39 0.43 0.46", "LAK, whole hole": "0.00 0.00 0.00 0.00 0.00 0.01 0.04 0.09 0.21 0.43 0.71 0.98 1.08 0.91 0.65 0.58 0.70 0.79 0.80 0.77 0.74 0.78 0.74 0.63 0.52 0.43 0.37 0.38 0.48 0.52 0.46 0.42 0.37 0.33 0.30 0.29 0.29 0.31 0.33 0.38 0.42"}, "peaks_in_eV_(and_Mb)": {"r²SCAN, whole hole": "534.0 (1.08), 538.6 (0.85), 542.3 (0.54)", "r²SCAN, half a hole": "534.1 (1.05), 536.9 (0.95), 538.6 (1.06), 542.5 (0.62)", "LAK, whole hole": "533.9 (1.08), 536.7 (0.80), 538.6 (0.78), 542.4 (0.52)"}, "edge_eV": {"r²SCAN, whole hole": 532.16, "r²SCAN, half a hole": 532.01, "LAK, whole hole": 532.12}, "mean_energy_eV": {"r²SCAN, whole hole": 538.63, "r²SCAN, half a hole": 538.89, "LAK, whole hole": 538.6}}, "absorption_with_the_defect": {"cross-section_in_Mb_at_every_0.5_eV_from_528_eV": {"r²SCAN, whole hole": "0.00 0.00 0.00 0.00 0.00 0.01 0.03 0.08 0.22 0.48 0.80 1.08 1.18 0.94 0.71 0.67 0.73 0.76 0.75 0.79 0.78 0.71 0.67 0.63 0.57 0.50 0.43 0.39 0.39 0.43 0.44 0.39 0.38 0.36 0.32 0.30 0.29 0.29 0.30 0.30 0.33", "r²SCAN, half a hole": "0.00 0.00 0.00 0.00 0.01 0.03 0.06 0.15 0.30 0.51 0.74 1.03 1.13 0.94 0.77 0.77 0.88 0.91 0.91 0.92 0.88 0.89 0.90 0.85 0.77 0.65 0.56 0.50 0.50 0.52 0.50 0.50 0.48 0.43 0.39 0.36 0.35 0.35 0.33 0.34 0.37", "LAK, whole hole": "0.00 0.00 0.00 0.00 0.00 0.01 0.03 0.09 0.24 0.51 0.82 1.07 1.15 0.90 0.68 0.66 0.72 0.73 0.72 0.76 0.72 0.65 0.63 0.61 0.56 0.48 0.41 0.38 0.38 0.42 0.43 0.39 0.38 0.36 0.32 0.30 0.29 0.29 0.30 0.31 0.33"}, "peaks_in_eV_(and_Mb)": {"r²SCAN, whole hole": "533.9 (1.19), 537.7 (0.80), 542.8 (0.45)", "r²SCAN, half a hole": "533.8 (1.14), 537.4 (0.93)", "LAK, whole hole": "533.8 (1.16), 537.5 (0.77), 542.8 (0.44)"}, "edge_eV": {"r²SCAN, whole hole": 532.07, "r²SCAN, half a hole": 531.85, "LAK, whole hole": 532.03}, "mean_energy_eV": {"r²SCAN, whole hole": 538.38, "r²SCAN, half a hole": 538.59, "LAK, whole hole": 538.37}}, "change_from_the_perfect_film_eV": {"edge": {"r²SCAN, whole hole": -0.09, "r²SCAN, half a hole": -0.16, "LAK, whole hole": -0.09}, "mean energy": {"r²SCAN, whole hole": -0.24, "r²SCAN, half a hole": -0.3, "LAK, whole hole": -0.24}}, "run_times": ["r²SCAN ground state, with core levels and field gradients, in VASP, 2 runs (167 to 168 atoms): 531 to 578 s each on 16 vCPUs (Intel Xeon).", "r²SCAN single point with a core hole, and its absorption at that density, in VASP, 2 runs (167 to 168 atoms): 2,148 to 2,402 s each on 16 vCPUs (AMD EPYC).", "r²SCAN single point with half a core hole, and its absorption at that density, in VASP, 2 runs (167 to 168 atoms): 2,136 to 2,685 s each on 16 vCPUs (AMD EPYC).", "LAK single point with a core hole, and its absorption at that density, in VASP, 2 runs (167 to 168 atoms): 2,401 to 2,479 s each on 16 vCPUs (AMD EPYC, Intel Xeon).", "LAK ground state, with core levels and field gradients, in VASP, 2 runs (167 to 168 atoms): 638 to 790 s each on 16 vCPUs (Intel Xeon)."]}